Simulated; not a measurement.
{"material": "amorphous Hf₀.₈Si₀.₂O₁.₄₅N₀.₃₆ on monolayer MoTe₂", "family": "amorphous insulators on monolayer channels", "design": {"channel": "MoTe2", "host": "Hf", "guest": "Si", "share": 0.2, "nitrogen": 0.2}, "what": "one periodic stack of amorphous Hf₀.₈Si₀.₂O₁.₄₅N₀.₃₆ and monolayer MoTe₂, with two interfaces", "formula": "Hf40Mo12H8N18O77Si10Te24", "method": "A stack is periodic, with one perfect trigonal prismatic sheet of 12 formula units between the two faces of a film of the insulator. The film was melted and quenched alone by the learned potential PET-MAD, with every mass set to 25 u, and four hydrogens on each face, which extra anions balance (two H₂O in an oxide). Restraints kept it within 21 Å, the anions apart, and each hydrogen on an anion near its face. That potential, with D3's dispersion, laid the sheet on the film and set the stack's height. Then r²SCAN+rVV10 relaxed its atoms for up to about eight steps at Γ, and r²SCAN at one other k-point lined up the sheet and the film's middle by the potentials at their atoms. The insulator's edges are medians over 6 cells of the glass alone, which PET-MAD quenched and r²SCAN relaxed. They are from PBE0 with 1/ε∞ of exact exchange, in one snapshot of PET-MAD's zero-point and 300 K vibrations. The sheet is cut from the 2H crystal, as r²SCAN+rVV10 relaxes that. Its edges are the free sheet's in HSE06, each moved as spin–orbit coupling moves r²SCAN's. The code is our DFT code, but for the crystal, the spin–orbit shifts and the glass's ε∞, which are VASP's.", "check_against_measurements": {"summary": "This method failed its check, against 20 barriers for holes by photoemission on MoS₂ and WS₂ of one or more layers. A change of insulator was 1.31 eV off (root mean square), where 0.5 was allowed and predicting no change gives 1.28. The values were 1.0 eV off, and the worst, one each of TiO₂ and ZnO, 2.5 eV. Three changes of channel on silica were 0.95 eV off, against 0.57. Six conduction edges by internal photoemission were from 0.4 eV too low to 1.4 eV too high. These figures are from before hydrogen was tethered to the anions in the melt. The channel's gap, which the barrier for electrons subtracts, is unchecked, as are the density, the permittivity and the bonds.", "properties": {}}, "caveats": ["The barriers rest on the dipoles of the film's faces, which the potential and the assumed amount of hydrogen set, and the standard errors leave that out. The potential feels no long-range field, and nothing keeps a film unpolarised. So a stack's barriers are for the film's middle, between faces whose own can differ by 2 eV. An insulator that is grown on a sheet may meet it quite differently, and its screening of the sheet's gap isn't included.", "A stack has a gap if r²SCAN gives it over 0.3 eV at its one k-point. The others are averaged in, and the mean is unsound if they are the majority.", "By our own rule, a cell is partly crystallised if its cations' strongest Bragg peak is over half a perfect crystal's. Glassy ones have 0.15 to 0.4 of it, and some lie between.", "The hybrid's gaps of these glasses can miss those of real films by about 2 eV either way. Silica's is 9.9 eV against a measured 8.9 (Afanas'ev and Stesmans, 2000).", "The quick quench leaves defects in some films, such as molecules of water, or silicon with under four anions."], "this_stack": {"electron_barrier_ev": 1.966, "hole_barrier_ev": 1.948, "r2scan_gap_at_one_k_point_ev": 1.526}, "mean_of_all_stacks": {"electron_barrier_ev": 1.583, "hole_barrier_ev": 2.334, "percent_with_a_gap": 100.0}, "partly_crystallised": false, "strongest_bragg_peak_of_the_cations": 0.273, "closest_pair_across_without_hydrogen": {"atoms": "Te–N", "angstrom": 3.31}, "hydrogens_on_no_anion": 0, "oxygens_with_two_or_more_hydrogens": 0, "silicons_with_under_four_anions": 0, "quench_ps": 14.4, "structure_from_learned_potential": {"lattice_angstrom": [[12.271, 0.0, 0.0], [-6.135, 10.627, 0.0], [0.0, 0.0, 26.505]], "sites_fractional": [["Mo", 0.1643, 0.6757, 0.0722], ["Te", 0.8301, 0.3421, 0.004], ["Te", 0.8301, 0.3422, 0.1386], ["Mo", 0.3305, 0.0099, 0.0726], ["Te", 0.9983, 0.6755, 0.004], ["Te", 0.9973, 0.6762, 0.1395], ["Mo", 0.1634, 0.1766, 0.0712], ["Te", 0.8299, 0.8417, 0.0039], ["Te", 0.8307, 0.8427, 0.1393], ["Mo", 0.3304, 0.5088, 0.0724], ["Te", 0.9967, 0.1757, 0.0035], ["Te", 0.9971, 0.1759, 0.1393], ["Mo", 0.497, 0.8423, 0.0721], ["Te", 0.1651, 0.5093, 0.0041], ["Te", 0.1636, 0.5087, 0.1399], ["Mo", 0.4971, 0.3417, 0.0721], ["Te", 0.1642, 0.009, 0.004], ["Te", 0.162, 0.0101, 0.1386], ["Mo", 0.664, 0.6756, 0.072], ["Te", 0.3311, 0.343, 0.0041], ["Te", 0.3298, 0.3413, 0.1396], ["Mo", 0.8307, 0.0093, 0.0715], ["Te", 0.497, 0.6747, 0.0045], ["Te", 0.4973, 0.6756, 0.1397], ["Mo", 0.6627, 0.1751, 0.0717], ["Te", 0.3299, 0.844, 0.0051], ["Te", 0.3312, 0.8426, 0.1399], ["Mo", 0.8309, 0.5097, 0.0716], ["Te", 0.4963, 0.1752, 0.0042], ["Te", 0.4972, 0.1755, 0.1403], ["Mo", 0.9968, 0.8422, 0.0714], ["Te", 0.6635, 0.5086, 0.0042], ["Te", 0.664, 0.5088, 0.1395], ["Mo", 0.9979, 0.3428, 0.0716], ["Te", 0.6633, 0.0086, 0.0039], ["Te", 0.6641, 0.0091, 0.1393], ["N", 0.0308, 0.4742, 0.8809], ["O", 0.1216, 0.4398, 0.3982], ["Hf", 0.8122, 0.0887, 0.6301], ["Hf", 0.8285, 0.0385, 0.3896], ["N", 0.0294, 0.4157, 0.7787], ["O", 0.4482, 0.0042, 0.3138], ["Hf", 0.3875, 0.1319, 0.3984], ["Hf", 0.7535, 0.6667, 0.56], ["Hf", 0.8941, 0.2176, 0.7519], ["Hf", 0.2506, 0.6163, 0.5723], ["Hf", 0.3281, 0.9581, 0.7564], ["N", 0.092, 0.4305, 0.5979], ["N", 0.4465, 0.8179, 0.3779], ["Hf", 0.4889, 0.9744, 0.5753], ["O", 0.9748, 0.7894, 0.3843], ["O", 0.461, 0.774, 0.8058], ["O", 0.8033, 0.4944, 0.6604], ["N", 0.2492, 0.9441, 0.2471], ["O", 0.7475, 0.6969, 0.6403], ["N", 0.325, 0.3164, 0.637], ["O", 0.2533, 0.0772, 0.6747], ["O", 0.661, 0.0462, 0.3587], ["N", 0.4276, 0.5362, 0.7739], ["Si", 0.0774, 0.3883, 0.6594], ["N", 0.2901, 0.2431, 0.7508], ["O", 0.066, 0.5726, 0.3403], ["O", 0.9783, 0.0431, 0.3644], ["Hf", 0.4071, 0.8592, 0.4606], ["O", 0.5108, 0.9733, 0.7409], ["Hf", 0.212, 0.973, 0.5134], ["Si", 0.2487, 0.2232, 0.4631], ["O", 0.4557, 0.1349, 0.7307], ["O", 0.2133, 0.5112, 0.5109], ["O", 0.131, 0.0786, 0.4793], ["O", 0.0404, 0.0629, 0.657], ["O", 0.3915, 0.2307, 0.4683], ["O", 0.8416, 0.4107, 0.3695], ["Hf", 0.9808, 0.3755, 0.3307], ["O", 0.229, 0.3159, 0.499], ["O", 0.027, 0.4869, 0.6781], ["O", 0.7862, 0.0823, 0.801], ["Hf", 0.411, 0.2574, 0.6972], ["O", 0.897, 0.8529, 0.5705], ["O", 0.8753, 0.2161, 0.3704], ["O", 0.387, 0.7757, 0.5392], ["Si", 0.3425, 0.4592, 0.652], ["Hf", 0.966, 0.5186, 0.607], ["N", 0.3652, 0.5653, 0.3612], ["O", 0.3605, 0.9533, 0.5169], ["Si", 0.7001, 0.3899, 0.6206], ["Hf", 0.2398, 0.3693, 0.7668], ["N", 0.2133, 0.4275, 0.692], ["O", 0.7156, 0.8334, 0.3877], ["Hf", 0.7932, 0.7387, 0.4291], ["O", 0.0785, 0.7977, 0.5063], ["O", 0.3366, 0.6736, 0.7215], ["Si", 0.293, 0.938, 0.3077], ["O", 0.0489, 0.1931, 0.757], ["Hf", 0.5912, 0.5791, 0.7383], ["O", 0.7645, 0.979, 0.5548], ["O", 0.8886, 0.3431, 0.2686], ["O", 0.7526, 0.2854, 0.7298], ["O", 0.5838, 0.2691, 0.6492], ["Hf", 0.0877, 0.5068, 0.4636], ["Si", 0.9676, 0.6535, 0.5104], ["O", 0.2178, 0.8032, 0.717], ["O", 0.9792, 0.3295, 0.4859], ["O", 0.4932, 0.5471, 0.6722], ["O", 0.9329, 0.912, 0.4498], ["Hf", 0.1515, 0.5972, 0.7344], ["O", 0.5896, 0.5928, 0.427], ["O", 0.3282, 0.8847, 0.8222], ["Hf", 0.7026, 0.2318, 0.386], ["Hf", 0.9121, 0.9815, 0.5172], ["Hf", 0.9667, 0.5519, 0.8267], ["O", 0.9578, 0.2481, 0.6711], ["O", 0.2031, 0.397, 0.8392], ["Si", 0.3311, 0.7558, 0.8353], ["Hf", 0.1949, 0.858, 0.6427], ["Hf", 0.0781, 0.31, 0.5395], ["N", 0.1966, 0.6267, 0.8138], ["O", 0.8015, 0.3653, 0.5899], ["O", 0.0394, 0.5711, 0.5316], ["O", 0.7664, 0.5777, 0.3872], ["O", 0.9046, 0.6303, 0.5715], ["Hf", 0.7721, 0.4612, 0.7387], ["Hf", 0.9423, 0.6062, 0.3784], ["O", 0.8345, 0.6526, 0.4903], ["O", 0.1449, 0.9458, 0.5906], ["N", 0.5952, 0.761, 0.7287], ["N", 0.1257, 0.3437, 0.307], ["Si", 0.5063, 0.9698, 0.3636], ["O", 0.9784, 0.6055, 0.7497], ["O", 0.3532, 0.5655, 0.6115], ["Hf", 0.5148, 0.2757, 0.5343], ["O", 0.7344, 0.237, 0.4558], ["N", 0.3466, 0.7379, 0.8979], ["Hf", 0.0848, 0.9841, 0.4004], ["Hf", 0.5941, 0.8119, 0.5308], ["O", 0.0153, 0.7902, 0.6757], ["O", 0.586, 0.9718, 0.5049], ["O", 0.6501, 0.091, 0.621], ["Hf", 0.9793, 0.7797, 0.7525], ["Hf", 0.5224, 0.702, 0.3964], ["O", 0.1531, 0.9534, 0.7673], ["O", 0.7826, 0.6428, 0.7531], ["Hf", 0.2004, 0.1397, 0.6086], ["N", 0.4755, 0.0305, 0.416], ["O", 0.239, 0.7952, 0.3251], ["Hf", 0.2318, 0.379, 0.368], ["O", 0.3299, 0.1519, 0.5568], ["O", 0.5848, 0.4108, 0.7298], ["Si", 0.1217, 0.4653, 0.8334], ["Si", 0.4448, 0.679, 0.7575], ["O", 0.2375, 0.6944, 0.436], ["O", 0.0536, 0.1324, 0.5617], ["O", 0.7344, 0.787, 0.4987], ["Hf", 0.2608, 0.6646, 0.3634], ["O", 0.5817, 0.1635, 0.5428], ["O", 0.1609, 0.6927, 0.6148], ["O", 0.3812, 0.9576, 0.6328], ["Hf", 0.9131, 0.87, 0.649], ["O", 0.5895, 0.6685, 0.5722], ["Hf", 0.6028, 0.7436, 0.6449], ["O", 0.4938, 0.7457, 0.465], ["O", 0.8872, 0.2078, 0.5672], ["N", 0.5599, 0.2805, 0.3763], ["Hf", 0.7555, 0.1475, 0.5118], ["O", 0.2532, 0.0243, 0.3427], ["O", 0.9766, 0.5899, 0.4495], ["O", 0.7921, 0.4488, 0.8134], ["O", 0.2329, 0.9765, 0.4363], ["O", 0.5496, 0.8484, 0.6048], ["O", 0.8409, 0.0688, 0.4648], ["O", 0.0005, 0.7377, 0.8319], ["N", 0.7452, 0.0749, 0.7053], ["O", 0.9328, 0.9074, 0.7309], ["O", 0.6303, 0.3964, 0.4834], ["N", 0.245, 0.2255, 0.3989], ["Hf", 0.1149, 0.0809, 0.7292], ["O", 0.6309, 0.4398, 0.5811], ["O", 0.7731, 0.912, 0.6493], ["Hf", 0.6074, 0.4368, 0.4169], ["Hf", 0.6102, 0.1347, 0.6934], ["Hf", 0.6538, 0.9478, 0.7584], ["H", 0.1218, 0.3034, 0.2732], ["H", 0.2189, 0.0059, 0.2414], ["H", 0.1859, 0.8601, 0.2323], ["H", 0.8557, 0.3343, 0.2353], ["H", 0.2925, 0.6493, 0.9113], ["H", 0.4344, 0.7755, 0.9123], ["H", 0.9764, 0.397, 0.9022], ["H", 0.0731, 0.8028, 0.8491]]}, "structure_after_r2scan": {"lattice_angstrom": [[12.271, 0.0, 0.0], [-6.135, 10.627, 0.0], [0.0, 0.0, 26.505]], "sites_fractional": [["Mo", 0.2213, 0.7789, 0.0749], ["Te", 0.8869, 0.4447, 0.0071], ["Te", 0.8851, 0.4453, 0.1423], ["Mo", 0.3881, 0.1119, 0.0745], ["Te", 0.0546, 0.7785, 0.0065], ["Te", 0.0532, 0.7785, 0.1417], ["Mo", 0.2202, 0.2802, 0.0745], ["Te", 0.8873, 0.9458, 0.0067], ["Te", 0.888, 0.9458, 0.1426], ["Mo", 0.3873, 0.6116, 0.0755], ["Te", 0.0535, 0.2793, 0.0067], ["Te", 0.0541, 0.2777, 0.1436], ["Mo", 0.5548, 0.9457, 0.0744], ["Te", 0.2175, 0.6086, 0.009], ["Te", 0.2201, 0.6118, 0.1434], ["Mo", 0.5535, 0.4448, 0.0746], ["Te", 0.2211, 0.1129, 0.0067], ["Te", 0.2208, 0.1134, 0.1413], ["Mo", 0.7215, 0.7789, 0.0748], ["Te", 0.3873, 0.4463, 0.0067], ["Te", 0.3872, 0.4449, 0.1429], ["Mo", 0.8883, 0.1127, 0.0749], ["Te", 0.5542, 0.7779, 0.0075], ["Te", 0.5549, 0.7795, 0.1427], ["Mo", 0.7193, 0.2783, 0.0747], ["Te", 0.3875, 0.945, 0.0065], ["Te", 0.3893, 0.9457, 0.1424], ["Mo", 0.8867, 0.612, 0.0744], ["Te", 0.5537, 0.2786, 0.0065], ["Te", 0.5531, 0.2781, 0.1428], ["Mo", 0.0537, 0.9455, 0.0742], ["Te", 0.7203, 0.6118, 0.0067], ["Te", 0.7202, 0.6117, 0.1425], ["Mo", 0.052, 0.443, 0.076], ["Te", 0.7214, 0.1127, 0.0068], ["Te", 0.7209, 0.1121, 0.1425], ["N", 0.0218, 0.4323, 0.8783], ["O", 0.1079, 0.4165, 0.3957], ["Hf", 0.8039, 0.0601, 0.6294], ["Hf", 0.8197, 0.0173, 0.3862], ["N", 0.0275, 0.3872, 0.7742], ["O", 0.4191, 0.0124, 0.3283], ["Hf", 0.3818, 0.1053, 0.4023], ["Hf", 0.7088, 0.5987, 0.5551], ["Hf", 0.8893, 0.1878, 0.7508], ["Hf", 0.2371, 0.5852, 0.5655], ["Hf", 0.3204, 0.9284, 0.7554], ["N", 0.0775, 0.3985, 0.5934], ["N", 0.4098, 0.8073, 0.3755], ["Hf", 0.4846, 0.9974, 0.5762], ["O", 0.9303, 0.7426, 0.3823], ["O", 0.4445, 0.7328, 0.8036], ["O", 0.8065, 0.4601, 0.6621], ["N", 0.2416, 0.9638, 0.2512], ["O", 0.7204, 0.6594, 0.6534], ["N", 0.3456, 0.2869, 0.6199], ["O", 0.2384, 0.0525, 0.6715], ["O", 0.6431, 0.0274, 0.3575], ["N", 0.4339, 0.5036, 0.7659], ["Si", 0.0736, 0.357, 0.6549], ["N", 0.2848, 0.2155, 0.745], ["O", 0.0342, 0.5492, 0.3463], ["O", 0.9723, 0.0144, 0.3683], ["Hf", 0.3716, 0.8347, 0.4595], ["O", 0.5056, 0.9472, 0.7432], ["Hf", 0.1898, 0.9406, 0.5098], ["Si", 0.2574, 0.2198, 0.46], ["O", 0.4448, 0.1049, 0.7294], ["O", 0.192, 0.4711, 0.5054], ["O", 0.1472, 0.0696, 0.4581], ["O", 0.0163, 0.0239, 0.6543], ["O", 0.3944, 0.2167, 0.4712], ["O", 0.8101, 0.3729, 0.3652], ["Hf", 0.9648, 0.3528, 0.3312], ["O", 0.2339, 0.285, 0.5083], ["O", 0.0348, 0.4632, 0.6757], ["O", 0.783, 0.0527, 0.8003], ["Hf", 0.4078, 0.2266, 0.6938], ["O", 0.8597, 0.7963, 0.5718], ["O", 0.8646, 0.1936, 0.372], ["O", 0.3687, 0.7295, 0.5264], ["Si", 0.3385, 0.4202, 0.639], ["Hf", 0.9586, 0.4881, 0.6055], ["N", 0.3482, 0.5735, 0.3517], ["O", 0.3341, 0.9169, 0.524], ["Si", 0.6966, 0.3585, 0.6225], ["Hf", 0.246, 0.35, 0.759], ["N", 0.2084, 0.37, 0.6787], ["O", 0.7051, 0.8176, 0.3812], ["Hf", 0.7588, 0.705, 0.4289], ["O", 0.0551, 0.7646, 0.5054], ["O", 0.3135, 0.6149, 0.7228], ["Si", 0.2663, 0.9335, 0.3109], ["O", 0.0419, 0.1624, 0.7543], ["Hf", 0.6007, 0.5603, 0.7248], ["O", 0.7478, 0.9513, 0.5549], ["O", 0.8858, 0.3235, 0.2659], ["O", 0.7464, 0.2539, 0.7331], ["O", 0.5851, 0.2429, 0.6547], ["Hf", 0.0685, 0.4773, 0.4606], ["Si", 0.9457, 0.6203, 0.5103], ["O", 0.2105, 0.7724, 0.7164], ["O", 0.9664, 0.2913, 0.4825], ["O", 0.4784, 0.5183, 0.6634], ["O", 0.9231, 0.8728, 0.4543], ["Hf", 0.1363, 0.572, 0.7352], ["O", 0.5533, 0.5835, 0.4195], ["O", 0.3234, 0.8567, 0.8203], ["Hf", 0.6784, 0.2076, 0.396], ["Hf", 0.8779, 0.9239, 0.5197], ["Hf", 0.9616, 0.5276, 0.8305], ["O", 0.9473, 0.2221, 0.6693], ["O", 0.2079, 0.3775, 0.8317], ["Si", 0.3213, 0.7261, 0.8346], ["Hf", 0.1859, 0.828, 0.6408], ["Hf", 0.0701, 0.2786, 0.5357], ["N", 0.1819, 0.5989, 0.8154], ["O", 0.7919, 0.3343, 0.5878], ["O", 0.0345, 0.5475, 0.5309], ["O", 0.7167, 0.528, 0.4018], ["O", 0.8808, 0.5868, 0.5694], ["Hf", 0.7658, 0.4304, 0.7407], ["Hf", 0.8886, 0.5559, 0.3826], ["O", 0.8133, 0.6269, 0.4909], ["O", 0.1238, 0.9087, 0.5906], ["N", 0.5809, 0.7353, 0.7252], ["N", 0.1145, 0.3292, 0.3045], ["Si", 0.4917, 0.9604, 0.3673], ["O", 0.9694, 0.5765, 0.7523], ["O", 0.3357, 0.5194, 0.5981], ["Hf", 0.4533, 0.2799, 0.5498], ["O", 0.7254, 0.2278, 0.4655], ["N", 0.3467, 0.7216, 0.8974], ["Hf", 0.0572, 0.9295, 0.3986], ["Hf", 0.5706, 0.7976, 0.5294], ["O", 0.007, 0.7599, 0.6753], ["O", 0.5796, 0.9775, 0.5167], ["O", 0.6484, 0.0766, 0.6212], ["Hf", 0.9726, 0.7529, 0.7523], ["Hf", 0.5102, 0.7072, 0.3886], ["O", 0.1469, 0.9269, 0.765], ["O", 0.7789, 0.6128, 0.7521], ["Hf", 0.1736, 0.0971, 0.6058], ["N", 0.4843, 0.0253, 0.4235], ["O", 0.2118, 0.7864, 0.319], ["Hf", 0.2357, 0.3879, 0.362], ["O", 0.2842, 0.108, 0.5496], ["O", 0.5814, 0.386, 0.7264], ["Si", 0.1161, 0.4346, 0.8297], ["Si", 0.4372, 0.6415, 0.7553], ["O", 0.2118, 0.6642, 0.4352], ["O", 0.0332, 0.0813, 0.5531], ["O", 0.7049, 0.7631, 0.493], ["Hf", 0.2332, 0.6552, 0.359], ["O", 0.5224, 0.1699, 0.5589], ["O", 0.1552, 0.6662, 0.6123], ["O", 0.3722, 0.9405, 0.6375], ["Hf", 0.8884, 0.8237, 0.6478], ["O", 0.5854, 0.6585, 0.5713], ["Hf", 0.5823, 0.7243, 0.642], ["O", 0.5075, 0.7795, 0.4556], ["O", 0.8868, 0.1784, 0.567], ["N", 0.5471, 0.2659, 0.39], ["Hf", 0.7682, 0.1251, 0.5084], ["O", 0.2188, 0.008, 0.3498], ["O", 0.9423, 0.5462, 0.4524], ["O", 0.7889, 0.4208, 0.8152], ["O", 0.2288, 0.9229, 0.4369], ["O", 0.5192, 0.8204, 0.6038], ["O", 0.8233, 0.0318, 0.4616], ["O", 0.9893, 0.7118, 0.8324], ["N", 0.7374, 0.0418, 0.7048], ["O", 0.9209, 0.8751, 0.7307], ["O", 0.5609, 0.4397, 0.5041], ["N", 0.3065, 0.2898, 0.403], ["Hf", 0.104, 0.0511, 0.726], ["O", 0.626, 0.4224, 0.5923], ["O", 0.7575, 0.8803, 0.645], ["Hf", 0.525, 0.4008, 0.4276], ["Hf", 0.6053, 0.106, 0.6954], ["Hf", 0.6462, 0.9174, 0.7591], ["H", 0.1059, 0.2977, 0.2685], ["H", 0.2252, 0.035, 0.2441], ["H", 0.1877, 0.8889, 0.229], ["H", 0.8725, 0.3548, 0.2346], ["H", 0.306, 0.6339, 0.9122], ["H", 0.4364, 0.7713, 0.91], ["H", 0.9625, 0.3487, 0.895], ["H", 0.0445, 0.7805, 0.854]]}, "definitions": "The barrier for holes is the channel's valence edge less the insulator's, and that for electrons is the insulator's conduction edge less the channel's. By our own rule, the glass's valence edge passes over one filled level for every 20 anions, which in oxides usually puts it 0.2 to 0.7 eV under the highest, and with nitrogen can put it further. Its conduction edge passes over up to as many empty levels that are spread over fewer than ten atoms.", "run_times": ["r²SCAN and HSE06 on the channel in our DFT code, 2 runs (3 to 12 atoms): 17 to 235 s each on 16 vCPUs (AMD EPYC, Intel Xeon).", "melt, quench and vibrations of the glass with PET-MAD, 6 runs (99 atoms): 924 to 2,653 s each on 4 vCPUs (AMD EPYC, Intel Xeon).", "r²SCAN relaxation of the glass in our DFT code, 6 runs (99 atoms): 152 to 981 s each on 16 vCPUs (AMD EPYC, Intel Xeon).", "levels of the glass in our DFT code, once with HSE06 and twice with dielectric-dependent PBE0, 6 runs (99 atoms): 371 to 793 s each on 16 vCPUs (AMD EPYC, Intel Xeon).", "melt and quench of the film with PET-MAD, 16 runs (153 atoms): 933 to 1,965 s each on 4 vCPUs (AMD EPYC, Intel Xeon).", "relaxation of the sheet on the film with PET-MAD and D3, 16 runs (189 atoms): 370 to 1,001 s each on 4 vCPUs (AMD EPYC, Intel Xeon).", "r²SCAN+rVV10 relaxation of the stack in our DFT code, 16 runs (189 atoms): 131 to 478 s each on 16 vCPUs (AMD EPYC, Intel Xeon)."]}